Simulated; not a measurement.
{"formula": "Gd5Ru19P12", "space_group": "P-62m", "property": "magnetic moments under pressure", "method": {"name": "r²SCAN, from cells of slightly less and more volume with the shape and atoms relaxed, at 0 K", "program": "dft", "known_error": "In our tests of r²SCAN on three strongly magnetic metals, the net moment's fall with pressure was within 12% of the measured one in two of them, but three times too small in YFe₂, and in 29 crystals whose d ln m/d ln V was 1 or more, another meta-GGA found no magnetic order in half, and typically differed by a factor of two in the rest."}, "notes": ["The remaining notes are on the crystal's structure and ground state.", "r²SCAN can choose the wrong magnetic order in a metal."], "caution": "The crystal's structure or ground state is in some doubt; see the notes after the results.", "values": {"log_moment_slope_with_log_volume": 0.05, "hydrostatic_bulk_modulus_GPa": 219}, "structure": {"cell": {"a": 12.477, "c": 3.973}, "sites": [["Gd", "2c", "1/3", "2/3", 0], ["Gd", "3g", 0.1835, 0, 0.5], ["Ru", "1a", 0, 0, 0], ["Ru", "3f", 0.5548, 0, 0], ["Ru", "3g", 0.7163, 0, 0.5], ["Ru", "6j", 0.185, 0.8072, 0], ["Ru", "6k", 0.1251, 0.4922, 0.5], ["P", "3f", 0.3739, 0, 0], ["P", "3f", 0.8141, 0, 0], ["P", "6k", 0.1716, 0.6949, 0.5]], "relaxed_in": "r²SCAN", "starting_structure": "a calculated one from the Materials Project"}, "ground_state": {"method": "r²SCAN", "program": "dft", "energy_above_hull_meV_per_atom": 0, "magnetic_order": "ferrimagnetic", "kind_of_order_is_decided_in_this_method": false}, "notes_on_the_results": {"notes": ["With 2% less and more volume (steps of 0.02 in ln V), and the shape and atoms relaxed, in the same magnetic order, the pressure changes by +4.59 and −4.17 GPa, which is a bulk modulus of 219 GPa. Each 1% of volume changes a by 0.30% and c by 0.40%.", "The integral of the spin density's size, which is 1.02 μB per atom, changes by −0.10% when squeezed and by +0.11% when stretched, so d ln m/d ln V is 0.05. The net moment changes by +0.002 and −0.003 μB per formula unit.", "The remaining notes are on the crystal's structure and ground state.", "The magnetic order is undecided, since the lowest states are too close to rank with confidence."]}, "run_times": {"this_property": ["r²SCAN relaxation in a fixed cell, 5 runs (36 atoms, 208 k-points, spin-polarised): from 3.5 min (2 steps) to 7.6 min (4 steps) on 16 vCPUs (Intel Xeon), summing to 30 min."]}}